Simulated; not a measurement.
{"formula": "Nb2CoAs", "space_group": "P2_1/m", "property": "magnetic moments under pressure", "method": {"name": "r²SCAN, from cells of slightly less and more volume with the shape and atoms relaxed, at 0 K", "program": "dft", "known_error": "In our tests of r²SCAN on three strongly magnetic metals, the net moment's fall with pressure was within 12% of the measured one in two of them, but three times too small in YFe₂, and in 29 crystals whose d ln m/d ln V was 1 or more, another meta-GGA found no magnetic order in half, and typically differed by a factor of two in the rest."}, "notes": ["The remaining notes are on the crystal's structure and ground state.", "r²SCAN puts the magnetic metals Cr, Fe and Co too low in energy beside many of their compounds, so one that has been made can seem unstable, most of all where that element is among its competing phases.", "A non-collinear magnetic order, of which none was calculated, may be lower.", "r²SCAN can give a metal moments that are too large, or that the real one lacks, and can choose the wrong order."], "caution": "The crystal's structure or ground state is in some doubt; see the notes after the results.", "structure": {"cell": {"a": 5.067, "b": 3.624, "c": 7.179, "beta": 110.29}, "sites": [["Nb", "2e", 0.2066, 0.25, 0.4193], ["Nb", "2e", 0.738, 0.25, 0.9356], ["Co", "2e", 0.1317, 0.25, 0.7946], ["As", "2e", 0.6298, 0.25, 0.288]], "relaxed_in": "r²SCAN", "starting_structure": "a calculated one from the Alexandria database"}, "values": {"log_moment_slope_with_log_volume": 3.64, "hydrostatic_bulk_modulus_GPa": 189}, "ground_state": {"method": "r²SCAN", "program": "dft", "energy_above_hull_meV_per_atom": 34, "magnetic_order": "antiferromagnetic", "kind_of_order_is_decided_in_this_method": false}, "notes_on_the_results": {"notes": ["With 2% less and more volume (steps of 0.02 in ln V), and the shape and atoms relaxed, in the same magnetic order, the pressure changes by +3.96 and −3.58 GPa, which is a bulk modulus of 189 GPa. Each 1% of volume changes a by 0.29%, b by 0.30% and c by 0.34%, and the angles too.", "The integral of the spin density's size, which is 0.36 μB per atom, changes by −7.42% when squeezed and by +7.14% when stretched, so d ln m/d ln V is 3.64.", "The remaining notes are on the crystal's structure and ground state.", "The magnetic order is undecided, since the lowest states are too close to rank with confidence.", "In its magnetic order, a distortion shifts atoms by up to 0.03 Å, which is averaged out in the structure that is given."]}, "run_times": {"this_property": ["r²SCAN relaxation in a fixed cell, 9 runs (32 atoms, 198 k-points, spin-polarised): from 2.3 min to 8.5 min (both of those: 4 steps) on 16 vCPUs, summing to 42 min."]}}